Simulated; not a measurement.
{"formula": "K5Na3Mo4O16", "space_group": "P1", "property": "point defect", "of": {"defect": "Mg on Na's site", "site": ["Na", "1a", 0.705, 0.3585, 0.082]}, "method": {"name": "HSE06 supercell at one k-point, with the atoms held where r²SCAN left them after a search in PBEsol, and corrected for its size", "program": "VASP 6.6.1, with our DFT code for the band gap and the permittivities, and pydefect 0.10.1 for the correction"}, "notes": ["Charges from +1 to −1 were calculated, in a supercell of 84 atoms whose images lie 10.2 Å apart. There, at one mean-value k-point, away from Γ, VASP relaxed twelve defect structures with PBEsol, and then, with r²SCAN, the best at each charge that the defect held. A relaxation stops, often at its first step in the second functional, once it is predicted to gain under 4 meV more in the first or 8 meV in the second, and that gain is counted. One that runs out of steps may have up to 50 meV left. The size correction (after Kumagai and Oba) uses a static permittivity of 6.0 to 8.2 by axis. Of three sites it is on the one that is lowest at a charge of +1, by 0.05 and 0.30 eV in PBEsol. Its other charges were started only there, and on another site its levels may differ.", "Only the nearest neighbours are listed, so longer bonds may be left out.", "In such a compound of Mo, HSE06's gap may be too wide as well as too narrow, and the levels' depths err with it.", "The remaining notes are on the crystal's structure and ground state.", "In a wide-gap oxide of Ti, V, Nb, Ta, Mo or W, the gap in r²SCAN is typically 0 to 15% below the measured edge of absorption, by our tests."], "caution": "The crystal's structure or ground state is in some doubt; see the notes after the results.", "values": {"host_band_gap_eV": 5.88, "stable_charges": [1, 0], "further_charges_may_be_stable": true, "transition_levels": [{"charges": "+1/0", "above_valence_band_eV": 5.15, "below_conduction_band_eV": 0.73}]}, "structure": {"cell": {"a": 5.924, "b": 5.942, "c": 15.027, "alpha": 90.99, "beta": 89.56, "gamma": 119.13}, "sites": [["K", "1a", 0, 0, 0], ["K", "1a", 0.092, 0.0808, 0.4989], ["K", "1a", 0.4081, 0.7124, 0.1714], ["K", "1a", 0.6388, 0.3052, 0.8316], ["K", "1a", 0.7844, 0.4251, 0.3357], ["Na", "1a", 0.3369, 0.6683, 0.6787], ["Na", "1a", 0.705, 0.3585, 0.082], ["Na", "1a", 0.725, 0.3771, 0.5894], ["Mo", "1a", 0.0089, 1.0139, 0.7227], ["Mo", "1a", 0.0715, 0.0484, 0.2226], ["Mo", "1a", 0.3383, 0.6676, 0.9411], ["Mo", "1a", 0.4262, 0.7346, 0.4535], ["O", "1a", 0.0015, 0.5327, 0.9578], ["O", "1a", 0.0516, 0.1085, 0.8353], ["O", "1a", 0.1559, 0.5929, 0.5263], ["O", "1a", 0.3021, 0.225, 0.6675], ["O", "1a", 0.3169, 0.6342, 0.3435], ["O", "1a", 0.4117, 0.202, 0.2104], ["O", "1a", 0.4311, 0.7103, 0.8283], ["O", "1a", 0.4519, 0.4808, 0.9964], ["O", "1a", 0.4876, 0.973, -0.0041], ["O", "1a", 0.5732, 0.0733, 0.4673], ["O", "1a", 0.6389, 0.6221, 0.4865], ["O", "1a", 0.7585, 0.0526, 0.6735], ["O", "1a", 0.9464, 0.6915, 0.7081], ["O", "1a", 0.9367, 0.7466, 0.1657], ["O", "1a", 0.9529, 0.2314, 0.1678], ["O", "1a", 0.9652, 0.994, 0.3335]], "relaxed_in": "r²SCAN", "starting_structure": "a calculated one from the Materials Project"}, "ground_state": {"method": "r²SCAN", "program": "our DFT code", "energy_above_hull_meV_per_atom": 6, "magnetic_order": "none"}, "notes_on_the_results": {"notes": ["VASP then ran HSE06 on two of the defect's structures and on the perfect cell, with the atoms held. Those are the states that were stable in r²SCAN or might become so, and the hybrid hasn't tested any other charge. The valence-band top is the perfect cell's highest level, moved by r²SCAN's step from its k-point to the true top, and the gap of 5.9 eV is HSE06's by our DFT code.", "As the Fermi level rises through the gap, the defect's charge goes from +1 to 0. (+1/0) lies 5.15 eV above the valence-band top and 0.73 eV below the conduction-band bottom. No negative state was found to be stable in the gap (but no starting structure put a second electron into the first one's distortion).", "Counting from the valence-band top, the study from r²SCAN's energies, in the same gap, has (+1/0) at 4.12 eV. That study's energy at a charge of 0 isn't plain r²SCAN's, whose self-interaction tends to spread a carrier. The trapped electron's energy is taken from its orbital, as calculated in the same structure without that carrier.", "At a charge of +1, it has 6 O at 2.10 to 2.15 Å, where Na had 6 O at 2.35 to 2.46 Å. At a charge of 0, with one unpaired electron and 82% of the atoms' spin on one Mo, it has 6 O at 2.00 to 2.18 Å, where Na had 6 O at 2.35 to 2.46 Å.", "With self-interaction taken out, the study in r²SCAN traps an electron 1.76 eV from the conduction-band bottom, at a charge of 0. Methods can differ by half an eV or more on such a carrier, even on one structure.", "The remaining notes are on the crystal's structure and ground state.", "The crystal's relaxation moved far from the starting structure."], "on_the_method": {"known_error": "Twenty donors' levels were 0.13 eV from measured ones on average, but the eight deeper than 0.1 eV were 0.3 off and the worst 1.2."}}, "run_times": {"this_property": ["Our DFT code, r²SCAN single point (28 atoms, 24 k-points): 16 s on 16 vCPUs (Intel Xeon).", "Our DFT code, HSE06 single point with band energies (28 atoms, 12 k-points, bands at 3 k-points): 3.5 min on 16 vCPUs (Intel Xeon).", "Our DFT code, r²SCAN single point with band energies (28 atoms, 50 k-points, bands at 4 k-points): 12 s on 16 vCPUs (AMD EPYC).", "Our DFT code, r²SCAN DFPT Γ-point phonons, permittivity and Born charges with their ground state (28 atoms, 24 k-points, further k-points of its own for the field's response): 89 s on 16 vCPUs (AMD EPYC).", "pydefect, finite-size charge corrections, 19 runs: 2 to 5 s each on 4 vCPUs, summing to 52 s.", "Its runs, timed or not, include those on the perfect crystal, and the semilocal search for the defect's structures."]}}